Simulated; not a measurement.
{"formula": "Y5Bi2Sb2", "space_group": "Cmce", "property": "relaxed structure and formation energy", "method": {"name": "r²SCAN+rVV10", "program": "our DFT code", "known_error": "On compounds with a large volume per atom in our tests, it missed measured formation enthalpies by 0.06 eV per atom and volumes by 1.7% on average. Its competing phases and elements may have used any of our builds. Put on one zero, their energies agreed within 0.13 meV per atom in nine of ten, but about one magnetic run in fifty ended in another state."}, "notes": ["A learned potential took the relaxation's first steps, and DFT finished it. No distortion of lower symmetry was looked for, except any that an order of spins or orbitals brings, so the crystal may be unstable against one.", "The values with spin–orbit coupling rest on a further run, with no atom moved and the spins started along c. All the others leave it out. In our tests on six compounds, our DFT code and VASP differed by 0.01 eV per atom on average in the coupling's effect on the formation energy.", "The hull is built from a list of measured and predicted phases of these elements, in the same method. Most of those were relaxed by a learned potential and then loosely by DFT, which in a few left the potential's cell as it was.", "In our tests the cohesive energies of 22 transition metals missed by 0.4 eV per atom on average, and a compound carries its elements' errors in proportion.", "Without spin–orbit coupling, which lowers free atoms of Tl, Pb, Bi and Po, the cohesive energy is too high.", "The states at the Fermi level are averaged over about 0.1 eV.", "A label such as Y1 counts that element's sites, in the structure's order.", "The formation energy is relative to hcp Y (ferromagnetic in r²SCAN+rVV10, unlike the real metal; the moments lower that metal by about 40 meV per Y atom), rhombohedral Bi and rhombohedral Sb.", "Our list of phases has no other structure of this formula, so none was compared."], "caution": "Some of these results are doubtful; see the notes after them.", "structure": {"cell": {"a": 15.389, "b": 8.211, "c": 8.211}, "sites": [["Y", "4a", 0, 0, 0], ["Y", "16g", 0.1335, 0.1584, 0.34], ["Bi", "8d", 0.2019, 0, 0], ["Sb", "8f", 0, 0.1444, 0.6429]], "relaxed_in": "r²SCAN+rVV10", "before_relaxation": {"source": "a calculated one from the Alexandria database", "space_group": "Cmce", "cell": {"a": 15.556, "b": 8.199, "c": 8.253}, "sites": [["Y", "4a", 0, 0, 0], ["Y", "16g", 0.1324, 0.1583, 0.3408], ["Bi", "8d", 0.2018, 0, 0], ["Sb", "8f", 0, 0.1438, 0.6428]]}}, "values": {"formation_energy_eV_per_atom": -1.115, "energy_above_hull_meV_per_atom": 45, "cohesive_energy_eV_per_atom": 4.71, "band_gap_eV": 0.0, "states_at_fermi_level_per_eV_per_atom": 0.52, "unenhanced_sommerfeld_coefficient_mJ_per_K2_per_mol_of_atoms": 1.23, "density_g_per_cm3": 7.08, "volume_Å3_per_atom": 28.82, "magnetic_order": "ferromagnetic", "kind_of_order_is_decided_in_this_method": true, "net_moment_μB_per_formula_unit": 2.5, "formation_energy_with_spin_orbit_eV_per_atom": -1.101, "band_gap_with_spin_orbit_eV": 0.0, "states_at_fermi_level_with_spin_orbit_per_eV_per_atom": 0.49, "dimensions_of_bonding": 3, "is_polar": false, "nearest_neighbours_Å": {"Y–Sb": 3.08, "Y–Bi": 3.11}, "neighbours": {"Y1": "2 Bi at 3.11 Å, 4 Sb (2 at 3.15 and 2 at 3.16 Å) and 8 Y (4 at 3.70 and 4 at 3.72 Å)", "Y2": "3 Sb (1 at 3.08 and 2 at 3.23 Å), 3 Bi (1 at 3.14, 1 at 3.25 and 1 at 3.27 Å) and 4 Y (2 at 3.70, 1 at 3.72 and 1 at 3.88 Å)", "Bi": "7 Y at 3.11 to 3.27 Å", "Sb": "8 Y at 3.08 to 3.23 Å and 1 Sb at 3.34 Å"}, "lowest_mixture_of_other_formulas": [{"formula": "Y5Sb3", "space_group": "P6_3/mcm", "share_of_atoms": 0.444, "formation_energy_eV_per_atom": -1.117, "structure_is_from": "the Materials Project"}, {"formula": "YBi", "space_group": "Fm-3m", "share_of_atoms": 0.417, "formation_energy_eV_per_atom": -1.141, "structure_is_from": "the Materials Project"}, {"formula": "Y5BiSb4", "space_group": "R-3m", "share_of_atoms": 0.139, "formation_energy_eV_per_atom": -1.352, "structure_is_by_analogy": true}], "energy_above_that_mixture_meV_per_atom": 45}, "notes_on_the_results": {"notes": ["DFT often gives a metal weak moments that the real one lacks, so this one's may not be real."]}, "run_times": {"relaxation_and_ground_state": ["The learned potential PET-MAD, first guess at the structure, which DFT may not use (18 atoms): 17 s on 4 vCPUs (AMD EPYC).", "Our DFT code, r²SCAN+rVV10 single point (18 atoms, 16 k-points, spin-polarised): 17 s on 4 vCPUs (AMD EPYC).", "Our DFT code, r²SCAN+rVV10 single point, 13 runs: from 10 s (18 atoms, 72 k-points, light settings) to 57 s (36 atoms, 36 k-points, spin-polarised, light settings) on 16 vCPUs, summing to 5.6 min.", "Our DFT code, r²SCAN+rVV10 relaxation, 4 runs (spin-polarised): from 25 s (18 atoms, 90 k-points, 5 steps) to 84 s (36 atoms, 48 k-points, 4 steps) on 16 vCPUs (AMD EPYC), summing to 4.3 min.", "Our DFT code, r²SCAN+rVV10 single point, 2 runs (18 atoms, 72 k-points, spin-polarised, light settings): 2.0 to 2.1 min each on 16 vCPUs.", "Our DFT code, r²SCAN+rVV10 single point with band energies, 3 runs (18 atoms, 192 k-points, spin-polarised): from 74 s (bands at 21 k-points) to 2.0 min (bands at 17 k-points) on 16 vCPUs, summing to 4.6 min.", "Our DFT code, r²SCAN+rVV10 single point with density of states (18 atoms, 36 k-points, 288-point k-mesh for the density of states, spin-polarised): 21 s on 16 vCPUs (AMD EPYC).", "Our DFT code, r²SCAN+rVV10+SOC single point with density of states (18 atoms, 36 k-points, 288-point k-mesh for the density of states): 87 s on 16 vCPUs (AMD EPYC).", "Together these used 5.5 vCPU-hours."]}}